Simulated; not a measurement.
{"formula": "Tm2S3", "space_group": "R-3c", "property": "Bader charges", "method": {"name": "r²SCAN, with Bader's analysis of the density", "program": "our DFT code", "known_error": "In our tests on ten compounds of lanthanides with 4f in the core, our DFT code's charge on the lanthanide was 0.03 to 0.08 e higher than VASP's, and no other element's differed by more."}, "notes": ["A Bader charge is not an oxidation state: in a salt it's usually smaller, and in an alloy it also counts how the atoms share the space.", "Our own script averages the atoms' charges, and gives any maximum of the density on a bond between two like atoms of a non-metal or metalloid to those atoms.", "The remaining notes are on the crystal's structure and ground state.", "A real form can lie above another if it is made at high pressure or temperature. DFT can also misrank two forms, as r²SCAN puts rutile above anatase, and hcp Co above bcc.", "Tm is calculated as trivalent, with its 4f electrons held in the core, so their moment and levels are left out. Its PAW file is pslibrary's, regenerated with an added f projector that was set by agreement with VASP.", "Tm's empty 4f level may really lie below the conduction band, and narrow the gap.", "The gap in r²SCAN is usually too narrow, unless a real 4f level lies inside it."], "caution": "The crystal's structure or ground state is in some doubt; see the notes after the results.", "structure": {"cell": {"a": 6.765, "c": 18.269}, "sites": [["Tm", "12c", 0, 0, 0.1506], ["S", "18e", 0.3031, 0, 0.25]], "relaxed_in": "r²SCAN", "starting_structure": "a measured one from the Crystallography Open Database"}, "values": {"mean_charges_e": {"Tm": 2.01, "S": -1.34}, "mean_basin_volumes_Å3": {"Tm": 14.6, "S": 30.5}}, "ground_state": {"method": "r²SCAN", "program": "our DFT code", "energy_above_hull_meV_per_atom": 13, "magnetic_order_without_4f_moments": "none"}, "notes_on_the_results": {"notes": ["The remaining notes are on the crystal's structure and ground state.", "The crystal lies 13 meV per atom above another structure of this formula, a measured one (COD 1537163) in space group Ia-3."]}, "run_times": {"this_property": ["Our DFT code, r²SCAN single point with Bader charges (10 atoms, 196 k-points): 17 s on 4 vCPUs (AMD EPYC)."]}}